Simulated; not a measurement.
{"formula": "RbPt4O8", "space_group": "R-3m", "property": "plasma frequency and Fermi velocity", "method": {"name": "r²SCAN", "program": "The DFT code and BoltzTraP2 26.3.1", "known_error": "In our tests on 28 metals, its plasma frequencies missed the measured ones by 13% in the median and were mostly too high, most of all in the magnets Fe and FeSn, at 1.7 and 2.6 times the measured."}, "notes": ["BoltzTraP2 interpolated the bands from 280 irreducible k-points. The sums over the Fermi surface are at 300 K, without spin–orbit coupling. The plasma frequency is Drude's, unscreened. All electrons are taken to have one mean free path λ, which isn't calculated. Correlations that make electrons heavier are left out.", "These are the figures of the magnetic order that is given, and can change much with that order.", "The remaining notes are on the crystal's structure and ground state.", "Without a U, r²SCAN can turn an insulating oxide or halide with moments into a metal.", "r²SCAN can give a metal moments that are too large, or that the real one lacks, and can choose the wrong order."], "caution": "Some of these results are doubtful; see the notes after them.", "structure": {"cell": {"a": 6.31, "c": 19.77}, "sites": [["Rb", "3a", 0, 0, 0], ["Pt", "3b", 0, 0, 0.5], ["Pt", "9d", 0.5, 0, 0.5], ["O", "6c", 0, 0, 0.2124], ["O", "18h", 0.1693, 0.8307, 0.118]], "relaxed_in": "r²SCAN", "starting_structure": "a calculated one from the Alexandria database"}, "values": {"plasma_frequency_eV": 0.49, "rms_fermi_velocity_1e5_m_per_s": 0.54, "resistivity_times_mean_free_path_1e-16_ohm_m2": 125, "lowest_plasma_frequency_eV": 0.16, "highest_plasma_frequency_eV": 0.59, "resistivity_times_mean_free_path_along_best_axis_1e-16_ohm_m2": 89.6, "resistivity_times_mean_free_path_along_worst_axis_1e-16_ohm_m2": 602, "spin_polarisation_of_current_percent": 100}, "ground_state": {"method": "r²SCAN", "program": "dft", "energy_above_hull_meV_per_atom": 62, "magnetic_order": "ferromagnetic", "kind_of_order_is_decided_in_this_method": false}, "notes_on_the_results": {"notes": ["The plasma frequency is 0.59 eV in the ab plane and 0.16 along c, with a root mean square of 0.49.", "The resistivity times λ is 89.6 × 10⁻¹⁶ Ω m² in the ab plane and 602 along c, with a harmonic mean of 125.", "The mean plasma frequency is 0.49 eV for the majority spin and 0.01 eV for the minority spin, which add in squares. In these sums the two spins have 0.57 and 0.00 states per eV and atom. With one relaxation time, the current's spin polarisation is 100%, in favour of the majority spin.", "A plasma frequency under 0.2 eV may be mostly the k-mesh's noise.", "The remaining notes are on the crystal's structure and ground state.", "The magnetic order is undecided, since the lowest states are too close to rank with confidence.", "The ground state's Fermi level lies about 0.1 eV above a gap of about 1.8 eV, with 1 electron between them for every 13 atoms."]}, "run_times": {"this_property": ["r²SCAN single point with band energies, 5 runs (13 atoms, 8×8×8 k-mesh, spin-polarised): from 14 s (bands at 146 k-points) to 53 s (bands at 320 k-points) on 16 vCPUs, summing to 2.2 min.", "BoltzTraP2, band interpolation and Boltzmann transport, 3 runs (13 atoms, 8 bands): from 2 s (49 irreducible k-points) to 5 s (280 irreducible k-points) on 4 vCPUs (AMD EPYC), summing to 10 s.", "Together these used 36 vCPU-minutes."]}}